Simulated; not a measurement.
{"molecule": "NbBr", "what": "The cross section and rate for the ionisation of niobium monobromide by electrons, with its polarisability, in the gas", "formula": "BrNb", "about": "Each species is calculated as one molecule in vacuum, in its lowest form found. Molecules are chosen to fill series, and some have never been made.", "series": ["The ions of MBr, in the gas", "The ions of NbX, in the gas", "The ions of NbOₙBr, in the gas", "The ions of NbBrₙ, in the gas"], "method": {"structure": "The lowest form found of the neutral, a quintet, from starts that the learned potential OrbMol-v2 proposed. It was relaxed in ωB97X-D3(BJ), in PySCF.", "cross_section": "The binary-encounter-Bethe (BEB) model of Kim and Rudd (Phys. Rev. A 50, 3954), a formula with no fitted constant, on the binding and kinetic energies of Hartree–Fock orbitals from PySCF 2.15.1. Those are in def2-TZVP. The level with the largest share (81%) of the orbital that ωB97X-D3(BJ)'s ion lacks is moved to ωB97M-V's vertical ionisation energy, as is any that lies above that, and the others keep Hartree–Fock's energies, which are often too deep. The rates depend strongly on those levels, so they're rougher than the peak. It's the total over all the ions that a collision gives, but leaves out excitation followed by autoionisation. Orbitals of like energies are listed together. Atoms beyond Ne have that basis uncontracted, and SBKJC core potentials, after Huo and Kim (Chem. Phys. Lett. 319, 576). Ionisation from those cores is left out.", "on_G₀W₀'s_levels": "The same sum, on ωB97X-D3(BJ)'s orbitals in that basis, with their binding energies from PySCF's G₀W₀ (density-fitted, by analytic continuation), and with no level moved. Each estimates a band of the photoelectron spectrum, without spin–orbit coupling, though beyond about 20 eV a real band often breaks up into satellites. Levels that DFT puts deeper than 40 eV only keep DFT's energies, and are marked so. A level's make-up is Löwdin's, in the free atoms' orbitals. Each spin has levels of its own, which only roughly stand for the ion's multiplets.", "dipole_and_polarisability": "ωB97M-V without its VV10 term, in PySCF, with all electrons in x2c-TZVPPall and diffuse functions. The polarisability is the electronic part alone, from the dipole in small static fields."}, "checks_against_measurements": ["On 1 measured peak cross section of a transition metal's compound, BEB on Hartree–Fock's levels is off by 0.30 Å² (2.0%), but that is too few to judge. BEB on G₀W₀'s levels is off by 9.7%.", "The rates, and the cross sections away from the peak, aren't checked.", "On 23 measured first photoelectron bands of transition metals' compounds (mostly closed shells), G₀W₀ is off by a mean of 0.25 eV (2.6%) and at most 0.7 eV, which passes the limit of 5% that was set beforehand. Their deeper levels aren't checked.", "On 16 measured polarisabilities (of hydrides, halides, three metallocenes and OsO4), ωB97M-V is off by a mean of 0.31 Å³ (3.6%), which passes the limit of 6% that was set beforehand, as do its trends. It had no case like this one, so this counts as unchecked."], "vertical_ionisation_energy_eV": {"ωB97M-V": 7.22, "PBE0-D3(BJ)": 7.29, "r²SCAN-D4": 7.29, "B2GP-PLYP-D3(BJ)": 7.14, "CCSD(T)": 7.18}, "Hartree–Fock_orbitals_[binding_eV,kinetic_eV,electrons]": [[7.4, 17.9, 1], [8.9, 36.2, 1, "moved to the ionisation energy"], [9.6, 42.7, 2], [10.8, 17.2, 3], [11.7, 25.7, 1], [11.8, 20.5, 1], [12.1, 23.9, 1], [26.7, 14.1, 2], [42.1, 46.4, 2], [43.5, 45.2, 1], [47.7, 44.7, 3], [72.5, 31.0, 1], [76.3, 30.3, 1]], "BEB_cross_section_Å²": {"8 eV": 0.207, "10 eV": 0.909, "12 eV": 2.02, "15 eV": 4.12, "20 eV": 6.64, "30 eV": 9.18, "50 eV": 10.5, "70 eV": 10.4, "100 eV": 9.65, "200 eV": 7.22, "500 eV": 4.07, "1000 eV": 2.43}, "its_peak": {"eV": 56, "Å²": 10.6}, "BEB_rate_coefficient_for_Maxwellian_electrons_m³_per_s": {"kT = 2 eV": {"value": 1.1e-15, "with_the_methods'_highest_and_lowest_ionisation_energies": [1.1e-15, 1.2e-15]}, "kT = 3 eV": {"value": 6.1e-15, "with_the_methods'_highest_and_lowest_ionisation_energies": [6.1e-15, 6.2e-15]}, "kT = 5 eV": {"value": 2.8e-14, "with_the_methods'_highest_and_lowest_ionisation_energies": [2.8e-14, 2.8e-14]}, "kT = 10 eV": {"value": 1e-13, "with_the_methods'_highest_and_lowest_ionisation_energies": [1e-13, 1e-13]}}, "on_G₀W₀'s_levels": {"G₀W₀_levels_[binding_eV,kinetic_eV,electrons,make-up]": [[7.3, 23.8, 1, "53% Nb 5s, 43% Nb 4d"], [7.3, 40.4, 1, "74% Nb 4d, 21% Br 4p"], [7.7, 43.6, 1, "99% Nb 4d"], [7.9, 40.6, 1, "88% Nb 4d"], [10.3, 17.7, 3, "92% Br 4p"], [10.6, 20.5, 1, "77% Br 4p, 22% Nb 4d"], [11.3, 21.9, 2, "83% Br 4p"], [22.9, 14.4, 2, "92% Br 4s"], [37.8, 46.0, 1, "100% Nb 4p"], [39.0, 45.5, 2, "100% Nb 4p"], [41.6, 45.0, 3, "100% Nb 4p", "DFT's"], [64.7, 31.1, 1, "100% Nb 4s", "DFT's"], [66.6, 30.8, 1, "100% Nb 4s", "DFT's"]], "BEB_cross_section_Å²": {"8 eV": 0.229, "10 eV": 1.22, "12 eV": 2.7, "15 eV": 5.0, "20 eV": 7.68, "30 eV": 10.4, "50 eV": 11.8, "70 eV": 11.7, "100 eV": 10.8, "200 eV": 8.01, "500 eV": 4.49, "1000 eV": 2.67}, "its_peak": {"eV": 55, "Å²": 11.9}, "BEB_rate_coefficient_for_Maxwellian_electrons_m³_per_s": {"kT = 2 eV": 1.5e-15, "kT = 3 eV": 7.6e-15, "kT = 5 eV": 3.3e-14, "kT = 10 eV": 1.2e-13}, "agreement": "Its first level, at 7.33 eV, is 2% above ωB97M-V's vertical ionisation energy without its spin–orbit shift. Its peak is 12% above that on Hartree–Fock's levels, and its rate at kT = 3 eV is 24% above theirs."}, "in_ωB97M-V": {"dipole_moment_D": 4.23, "mean_polarisability_Å³": 14.5}, "atoms_in_ωB97X-D3(BJ)_Å": "Nb 0.000 0.000 0.000; Br -1.457 -1.891 -0.509", "run_times": ["ωB97X-D3(BJ) relaxations of a neutral species, with its vibrations, and its single points in four functionals and with spin–orbit coupling, and its ions at that structure, its Hartree–Fock orbitals and its dipole in small fields, in PySCF (2 atoms): 318 s on 4 vCPUs (Intel Xeon).", "ωB97X-D3(BJ) single points of a neutral and its cation, with the neutral's Hartree–Fock orbitals and G0W0 levels, in PySCF (2 atoms): 31 s on 4 vCPUs (AMD EPYC)."]}